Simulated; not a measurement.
{"formula": "C11H11NO2", "space_group": "P2_1", "property": "orbital make-up of the electronic states", "method": {"name": "r²SCAN+rVV10, with Löwdin's projections of the states", "program": "our DFT code", "known_error": "In our tests on 61 crystals, our DFT code and VASP agreed within 0.05 eV on a centre and 1 point on a share nine times in ten, but another choice of orbitals often changes a share by 10 to 60% of itself, and typically moves a centre by 0.1 eV, or by 0.3 for an early metal's d and 0.7 for a metal's p."}, "notes": ["Our DFT code projects the states on free atoms' orbitals, made orthogonal by Löwdin's method, and our own script averages over energy, so counts and shares are approximate.", "A shell's centre is the mean energy of the middle 80% of its filled states, over all its element's atoms, and its marks are the means around their 10% and 90% points. Its count includes its share of the bonds, so a formally empty shell has one too.", "Energies are from the valence-band top, and states are counted down to −12 eV. A shell may have gaps between its marks, so its centre is a mean and needn't be a level. Weight in a distant band can pull a mark far out, and the centre too.", "The shares of the highest filled and the lowest empty state are means over any states that are degenerate with them. Those within 0.3 eV can differ, since a flatter band nearby can outweigh that state.", "The rest of the states lies in shells that aren't named, such as most elements' outer s, or in no orbital, as between the atoms.", "The remaining notes are on the crystal's structure and ground state.", "In a crystal of molecules, the gap in r²SCAN+rVV10 was typically 35 to 45% narrower than by G₀W₀ in our tests."], "caution": "Some of these results are doubtful; see the notes after them.", "structure": {"cell": {"a": 6.554, "b": 6.891, "c": 10, "beta": 103.51}, "sites": [["C", "2a", -0.003, 0, 0.4288], ["C", "2a", 0.0966, 0.0049, 0.5673], ["C", "2a", 0.1114, 0.0319, 0.3299], ["C", "2a", 0.1909, 0.9277, 0.91], ["C", "2a", 0.3116, 0.0424, 0.6104], ["C", "2a", 0.3249, 0.0717, 0.3716], ["C", "2a", 0.3316, 0.2029, 0.8359], ["C", "2a", 0.3439, 0.8544, 0.8308], ["C", "2a", 0.3444, 0.5517, 0.2054], ["C", "2a", 0.4174, 0.035, 0.7637], ["C", "2a", 0.424, 0.0791, 0.5108], ["H", "2a", 0.0043, 0.9762, 0.6423], ["H", "2a", 0.0348, 0.0255, 0.2213], ["H", "2a", 0.1067, 0.2107, 0.9583], ["H", "2a", 0.1693, 0.4679, 0.602], ["H", "2a", 0.2701, 0.7428, 0.7584], ["H", "2a", 0.2796, 0.4332, 0.255], ["H", "2a", 0.2792, 0.5426, 0.0948], ["H", "2a", 0.2963, 0.6902, 0.2411], ["H", "2a", 0.4166, 0.0918, 0.2954], ["H", "2a", 0.4096, 0.6104, 0.4595], ["H", "2a", 0.4736, 0.7855, 0.9039], ["O", "2a", 0.0804, 0.8315, 0.9668], ["O", "2a", 0.3743, 0.3737, 0.8328], ["N", "2a", 0.1963, 0.127, 0.9096]], "relaxed_in": "r²SCAN+rVV10", "starting_structure": "a measured one from the Crystallography Open Database"}, "values": {"filled_shells": {"C 2p": {"electrons_per_atom": 2.7, "centre_eV": -4.56, "lower_mark_eV": -9.0, "upper_mark_eV": -0.9}, "H 1s": {"electrons_per_atom": 0.7, "centre_eV": -5.32, "lower_mark_eV": -9.9, "upper_mark_eV": -2.6}, "O 2p": {"electrons_per_atom": 4.6, "centre_eV": -3.52, "lower_mark_eV": -6.8, "upper_mark_eV": -0.7}, "N 2p": {"electrons_per_atom": 3.8, "centre_eV": -6.35, "lower_mark_eV": -10.9, "upper_mark_eV": -1.6}}, "shares_within_0.3_eV_of_the_valence_band_top_percent": {"C 2p": 86, "O 2p": 11, "N 2p": 1, "H 1s": 1, "the rest": 2}, "shares_within_0.3_eV_of_the_conduction_band_bottom_percent": {"C 2p": 61, "O 2p": 29, "H 1s": 4, "the rest": 5}, "shares_of_the_highest_filled_state_percent": {"C 2p": 99}, "shares_of_the_lowest_empty_state_percent": {"C 2p": 58, "O 2p": 30, "H 1s": 6, "the rest": 5}}, "ground_state": {"method": "r²SCAN+rVV10", "program": "our DFT code", "energy_above_hull_meV_per_atom": 147, "magnetic_order": "none"}, "notes_on_the_results": {"notes": ["What a shell has below the lowest energy that is counted, as in the 2s bands of N, O and F, is left out, so its count can be short. That limit may run through a band here, so the marks and centres of N 2p may depend on it."]}, "run_times": {"this_property": ["Our DFT code, r²SCAN+rVV10 single point with density of states (50 atoms, 48 k-points, 432-point k-mesh for the density of states): 1.8 min on 16 vCPUs (AMD EPYC)."]}}